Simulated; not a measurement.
{"formula": "RbNaSeO3", "space_group": "P-3m1", "property": "refractive index and optical absorption", "method": {"name": "r²SCAN by independent particles, moved to HSE06's gap, without excitons, local fields, phonons or spin–orbit coupling", "program": "dft", "known_error": "In our tests on 54 crystals with direct gaps over 1.2 eV, it missed the refractive index measured below the gap by 3% on average, while Abbe numbers were about a quarter too high, and absorption near the edge was often only half the measured."}, "notes": ["Local fields, which are strong in a molecule or a molecular ion, would lower the index most along its bonds, and can halve the birefringence.", "The remaining notes are on the crystal's structure and ground state.", "The gap in r²SCAN is typically 20 to 30% too narrow, by our tests."], "structure": {"cell": {"a": 5.862, "c": 6.739}, "sites": [["Rb", "2d", "1/3", "2/3", 0.1475], ["Na", "1a", 0, 0, 0], ["Na", "1b", 0, 0, 0.5], ["Se", "2d", "1/3", "2/3", 0.652], ["O", "6i", 0.1812, 0.8188, 0.7577]], "relaxed_in": "r²SCAN", "starting_structure": "a calculated one, made by putting other elements into a structure from the Materials Project or the Crystallography Open Database and relaxing it with the learned potential PET-OMat"}, "values": {"refractive_index_at_long_wavelengths": 1.69, "electronic_permittivity": 2.86, "refractive_index_at_589_nm": 1.72, "refractive_index_at_589_nm_by_polarisation": {"across c": 1.76, "along c": 1.63}, "birefringence_at_long_wavelengths": 0.116, "birefringence_at_589_nm": 0.126, "abbe_number": 42, "onset_of_direct_absorption_at_1_per_μm_eV": 5.83, "onset_above_band_gap_eV": 0.26, "onset_of_direct_absorption_at_10_per_μm_eV": 5.9, "direct_absorption_at_589_nm_per_μm": 0, "efficiency_of_an_ideal_solar_cell_0.5_μm_thick_by_direct_absorption_percent": 0.0}, "ground_state": {"method": "r²SCAN", "program": "dft", "energy_above_hull_meV_per_atom": 2, "magnetic_order": "none"}, "notes_on_the_results": {"notes": ["Every transition is moved up by 0.95 eV, which makes the least direct gap 5.83 eV, as in HSE06. The band gap in HSE06 is 5.58 eV, and without phonons nothing is absorbed between the two.", "The transition across r²SCAN's least direct gap, at K, is weak: its Kane energy 2|p|²/m is 0.89 eV, as a mean over polarisations (1.3 across c and 0.00 along c). That is summed over the 2 transitions within about 0.03 eV of the lowest. The first transition at that point whose mean Kane energy is 1 eV or more lies 1.31 eV higher. But absorption is strong just above that gap, so the transition across the least direct gap doesn't describe the edge.", "Up to 13 eV, the mean ε₂, smoothed by 0.1 eV, has 6 peaks, of which the lowest in energy and the most prominent are 2.6 at 6.4 eV, 2.7 at 8.4 eV, 3.2 at 11.7 eV and 3.1 at 12.7 eV.", "The onsets share the error of HSE06's gap. In our tests on crystals other than halides to which it gave 4 to 6 eV, HSE06 missed 14 measured band gaps by 0.4 eV on average, nearly always too narrow, and 28 edges of absorption by as much, either way."]}, "run_times": {"this_property": ["HSE06 single point with band energies (12 atoms, 36 k-points, bands at 6 k-points): 15 s on 16 vCPUs (AMD EPYC).", "r²SCAN single point with independent-particle optics (12 atoms, 5×5×5 k-mesh, 94 bands, k·p interpolation between the k-points): 32 s on 4 vCPUs (AMD EPYC).", "r²SCAN single point with independent-particle optics (12 atoms, 5×5×5 k-mesh, 1 k-point for the optics, 26 empty bands): 11 s on 4 vCPUs (AMD EPYC).", "Together these used 6.9 vCPU-minutes."]}}